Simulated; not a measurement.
{"formula": "Ba4Ti3O10", "space_group": "I4/mmm", "property": "band gap under pressure", "method": {"name": "r²SCAN, from cells of slightly less and more volume with the shape and atoms relaxed, at 0 K", "program": "dft", "known_error": "In our tests of r²SCAN on nine mostly stiff crystals without moments, the gap's dE/d ln V was on average 1.0 eV from the measured one and its dE/dP 7 meV per GPa, though a soft crystal's error per GPa can be many times that."}, "notes": ["The remaining notes are on the crystal's structure and ground state.", "The gap in r²SCAN is typically 20 to 30% too narrow, by our tests."], "caution": "Some of these results are doubtful; see the notes after them.", "values": {"gap_slope_with_pressure_meV_per_GPa": 16.6, "gap_slope_with_log_volume_eV": -2.3, "least_direct_gap_slope_with_log_volume_eV": -1.49, "hydrostatic_bulk_modulus_GPa": 139}, "structure": {"cell": {"a": 4.002, "c": 29.332}, "sites": [["Ba", "4e", 0, 0, 0.2987], ["Ba", "4e", 0, 0, 0.4325], ["Ti", "2a", 0, 0, 0], ["Ti", "4e", 0, 0, 0.1373], ["O", "4c", 0, 0.5, 0], ["O", "4e", 0, 0, 0.0679], ["O", "4e", 0, 0, 0.2033], ["O", "8g", 0, 0.5, 0.1369]], "relaxed_in": "r²SCAN", "starting_structure": "a guess, made by putting other elements into another crystal's structure, and relaxing or resizing it with learned potentials"}, "ground_state": {"method": "r²SCAN", "program": "dft", "energy_above_hull_meV_per_atom": 7, "band_gap_eV": 2.15, "magnetic_order": "none"}, "notes_on_the_results": {"notes": ["With 2% less and more volume (steps of 0.02 in ln V), and the shape and atoms relaxed, the pressure changes by +2.98 and −2.59 GPa, which is a bulk modulus of 139 GPa. Each 1% of volume changes a by 0.29% and c by 0.41%.", "The r²SCAN gap changes by +47 meV when squeezed and by −45 meV when stretched, so dE/d ln V is −2.30 eV and dE/dP is 16.6 meV per GPa.", "The least direct gap changes by +29 meV when squeezed and by −31 meV when stretched, so its dE/d ln V is −1.49 eV and its dE/dP is 10.7 meV per GPa.", "Its elastic constants didn't settle whether the structure is mechanically stable, and these results are for it with its symmetry kept."]}, "run_times": {"this_property": ["r²SCAN relaxation in a fixed cell, 5 runs (17 atoms, 243 k-points): from 13 s (4 steps) to 15 s (5 steps) on 16 vCPUs (AMD EPYC), summing to 71 s.", "r²SCAN single point with band energies, 3 runs (17 atoms, 49 k-points, bands at 35 k-points): 15 to 19 s each on 4 vCPUs, summing to 50 s.", "Together these used 22 vCPU-minutes."]}}